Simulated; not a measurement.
{"material": "amorphous SiO₂/largely crystalline HfO₂ with an oxide layer of 50% C and 50% Gd", "family": "dipole layers between amorphous silica and largely crystalline hafnia", "design": {"dopant": "Gd", "codopant": "C", "share": 50}, "added_cations_1e14_per_cm2": {"C": 3.63, "Gd": 3.63}, "method": "Learned potentials made this structure. NEP89 quenched the two films, and PET-MAD relaxed them, and then, with every mass set to 25 u, melted the middle of the stack at 5000 K, held it at 3200 K for 4.5 ps, cooled it to 1400 K in 9 ps and then to 100 K, and relaxed it. r²SCAN in VASP at 420 eV (PAW, Γ point, dipole correction) then relaxed it for up to 12 steps, towards 0.12 eV/Å. Atoms tagged 0 stayed where the potentials put them, and those tagged 2 moved as one body. A threshold shift is the vacuum step of a blank, which is the same stack with a layer of HfO₂, less this stack's. The learned potential is poor for open 4f shells, so it melted Y in place of Gd, and only the DFT relaxation tells the two apart. There Gd is trivalent, with its 4f electrons held in the core, so their levels are left out of the gap. In trials with C alone, no chain of bonds joined the silica to the hafnia in 12 of 16 cells. The shift of such a cell is that of two separate faces with the oxide between them, and not of a bonded gate stack. About half of the carbon was free CO₂. Our DFT code has no PAW file of Eu, Gd or Yb with 4f in the core, so VASP calculated these cells. The undoped ones are our DFT code's.", "check_against_measurements": "This method missed its check: for six elements, differences between mean shifts were 0.32 V off, where 0.25 was allowed and predicting no change gives 0.44. That supports a large change's direction, and not its size. The other quantities are unchecked. No measured shift was compared for C. Measured with Gd alone, in other stacks: about −0.35 V from a cap of unknown dose, though +0.11 V without the gate's silicon overlayer (Caraveo-Frescas et al., Applied Physics Letters, 2012).", "limits": "There is no silicon channel, gate metal or fixed charge, and the layer was put at the interface by hand. The potentials have no explicit long-range electrostatics. PET-MAD's energies favour large dipoles more than r²SCAN's do, so it probably exaggerates differences between layers. The slab's free faces can set its gap. The melt's height is fixed by an assumed volume for each oxide, which the added thickness mostly repeats.", "note": "This is one small glass. Its step scatters from glass to glass by 0.6 to 1.2 V, depending on the layer, so only the mean of many is a prediction. A state's shares are of its weight inside VASP's PAW spheres, and another division would give other shares.", "zero_of_the_shifts": "The blank only adds HfO₂ to HfO₂, which should shift nothing, yet its vacuum step lies 0.26 ± 0.05 V from that of the stack with no layer, for an unknown cause. So the zero of these shifts is unsure by about that much, and those from the blank were mostly more negative than the measured ones.", "threshold_shift_of_all_cells_V": {"mean": -0.53, "standard_error": 0.09, "cells": 125, "mean_from_the_stack_with_no_layer": -0.276}, "r2SCAN": {"vacuum_step_hafnia_less_silica_eV": -1.576, "slab_gap_eV": 4.518, "highest_filled_state_shares": {"O": 0.92, "Si": 0.01, "Hf": 0.06, "Gd": 0.01, "C": 0.0}, "lowest_empty_state_shares": {"O": 0.14, "Si": 0.0, "Hf": 0.85, "Gd": 0.01, "C": 0.01}, "threshold_shift_V": -0.201, "largest_force_left_eV_per_angstrom": 0.167, "dopants": {"C": {"effective_coordination_number": 2.85, "oxygen_bond_angstrom": 1.281, "share_of_its_oxygens_on_Si": 0.18, "share_of_its_oxygens_on_Hf": 0.55}, "Gd": {"effective_coordination_number": 4.72, "oxygen_bond_angstrom": 2.233, "share_of_its_oxygens_on_Si": 0.47, "share_of_its_oxygens_on_Hf": 0.4}}, "Si_O_Si_bridges": 42, "oxygens_on_one_Si": 12, "O_O_bonds": 0}, "structure_from_the_learned_potentials": {"cell_angstrom": [10.5, 10.5, 30.0], "elements": "O O Si O Si Si Si O O O O Si O O O O O O O Si O Si O Si O Si Si O O Si O Si O O O O O Si O O Si O Si Si O O Si O O O O Si Si O O O Si O Si O O O O O O O O Si O Si Si O O O O O Hf O O Hf Hf Hf O O Hf O O O O O Hf O O Hf Hf Hf Hf O O O O O Hf O Hf O O O Hf O O O O O O O Hf Hf Hf Hf Hf O Hf Hf O O O O O O Hf O O Hf O O O Hf O O Hf O O O Gd C O O O O C O O Gd O O O O C Gd O C Gd O O O", "tags": "1010111001001001011010101001001001000011101110100000010011100111011000101121211111112112222112121211112112212112222211111121211111112111122111111111111111111111111111", "positions_angstrom": [[3.638, 1.296, 9.937], [4.858, 1.587, 7.554], [4.982, 6.876, 9.455], [4.294, 5.002, 6.632], [0.402, 4.401, 11.532], [3.59, 1.961, 11.431], [0.36, 7.787, 14.513], [9.667, 4.363, 6.037], [8.791, 8.791, 8.18], [0.338, 3.594, 12.926], [9.619, 6.216, 7.7], [8.195, 3.984, 6.657], [4.2, 5.99, 10.534], [8.882, 0.385, 5.085], [7.023, 5.058, 6.301], [10.159, 3.718, 10.257], [2.601, 3.229, 5.821], [2.268, 1.709, 12.244], [7.962, 2.344, 10.64], [2.325, 1.642, 5.922], [9.449, 7.293, 15.258], [7.65, 1.052, 5.931], [4.164, 7.953, 14.687], [9.894, 7.629, 8.436], [5.958, 8.746, 12.884], [5.708, 5.776, 6.889], [1.197, 8.036, 6.161], [0.374, 0.567, 14.506], [0.794, 8.129, 7.758], [0.125, 5.529, 6.606], [5.786, 8.053, 10.254], [8.999, 10.402, 8.186], [2.305, 1.253, 7.525], [8.535, 9.817, 14.445], [0.942, 1.291, 5.179], [7.701, 0.554, 7.483], [5.988, 5.991, 8.477], [3.509, 1.893, 8.431], [7.245, 10.139, 11.065], [7.908, 7.528, 11.662], [3.435, 4.947, 11.507], [0.524, 9.231, 5.308], [6.711, 8.638, 11.46], [5.692, 8.163, 14.382], [1.35, 8.471, 15.606], [8.339, 3.732, 8.254], [9.796, 10.234, 13.577], [3.242, 3.494, 8.441], [4.696, 9.592, 6.997], [5.389, 7.23, 6.227], [7.774, 2.646, 5.878], [4.857, 0.524, 6.296], [4.173, 8.086, 6.905], [8.004, 5.141, 10.399], [3.883, 7.493, 8.399], [3.593, 0.827, 5.312], [8.569, 3.684, 9.863], [0.077, 8.796, 13.264], [8.849, 6.423, 10.972], [1.544, 5.079, 7.266], [6.196, 0.616, 5.398], [9.374, 0.615, 12.272], [1.842, 4.924, 11.087], [9.858, 7.228, 9.993], [0.556, 6.672, 5.54], [9.312, 0.407, 9.666], [3.585, 5.265, 13.053], [10.387, 0.167, 5.665], [2.803, 8.039, 6.044], [2.924, 4.26, 7.036], [8.424, 0.775, 10.965], [10.269, 0.291, 7.276], [5.039, 2.762, 21.67], [8.499, 1.143, 22.072], [6.12, 4.527, 23.091], [7.746, 1.266, 18.502], [1.845, 6.274, 24.068], [5.061, 6.294, 21.659], [10.023, 2.841, 19.358], [1.487, 6.061, 20.338], [6.82, 6.328, 18.466], [3.44, 0.979, 18.014], [1.9, 5.579, 18.418], [8.599, 7.875, 22.074], [9.53, 1.025, 23.846], [7.442, 3.007, 20.428], [0.503, 1.0, 20.866], [6.118, 1.027, 23.098], [8.316, 2.775, 24.192], [3.175, 8.025, 24.029], [7.008, 6.279, 22.473], [8.117, 4.535, 18.267], [3.496, 4.699, 16.41], [1.845, 9.771, 24.071], [4.131, 8.036, 22.226], [7.008, 2.776, 22.473], [1.51, 2.661, 20.441], [8.314, 6.269, 24.188], [6.441, 8.864, 15.615], [4.488, 9.668, 18.499], [4.926, 0.849, 16.367], [10.022, 9.743, 19.488], [9.532, 4.525, 23.833], [1.857, 10.09, 18.275], [6.73, 2.927, 18.443], [3.171, 1.023, 24.019], [0.094, 2.767, 23.129], [7.653, 4.883, 14.9], [7.008, 9.777, 22.476], [8.478, 4.565, 22.14], [2.593, 6.376, 22.161], [8.314, 9.771, 24.199], [0.093, 6.272, 23.132], [0.092, 9.771, 23.141], [6.118, 8.027, 23.1], [0.805, 4.52, 24.906], [4.124, 4.529, 22.183], [4.092, 1.015, 22.155], [0.957, 10.22, 16.428], [9.022, 4.484, 20.204], [3.635, 4.315, 18.297], [0.541, 4.426, 20.994], [9.53, 8.025, 23.841], [9.141, 8.026, 20.042], [3.173, 4.527, 24.017], [3.972, 2.417, 14.232], [5.234, 7.624, 18.882], [2.571, 9.715, 22.168], [8.184, 7.871, 18.157], [3.112, 4.513, 20.379], [8.328, 8.775, 16.179], [5.067, 9.776, 21.658], [0.805, 1.025, 24.915], [8.923, 0.848, 20.025], [5.545, 4.814, 18.677], [10.012, 6.118, 19.451], [0.367, 3.767, 15.646], [1.844, 2.772, 24.066], [0.804, 8.019, 24.913], [7.742, 9.695, 20.579], [1.509, 9.832, 20.27], [7.559, 6.266, 20.375], [6.7, 6.231, 16.385], [2.584, 2.72, 22.214], [1.684, 2.318, 14.257], [5.742, 1.595, 15.818], [9.596, 10.09, 16.893], [4.06, 3.484, 11.204], [2.094, 2.808, 18.457], [1.027, 6.369, 14.15], [4.4, 8.567, 19.108], [6.482, 2.471, 16.301], [5.923, 1.381, 14.414], [9.779, 4.998, 14.286], [4.727, 2.47, 18.478], [6.422, 6.583, 14.213], [2.302, 1.219, 16.301], [3.441, 8.342, 19.996], [4.856, 1.746, 13.692], [3.116, 6.152, 14.872], [4.887, 1.368, 12.453], [6.933, 5.872, 15.182], [0.366, 4.143, 17.687], [0.753, 7.955, 20.646], [9.876, 5.68, 12.022], [3.042, 0.999, 20.211]]}, "structure_after_r2SCAN": {"cell_angstrom": [10.5, 10.5, 30.0], "elements": "O O Si O Si Si Si O O O O Si O O O O O O O Si O Si O Si O Si Si O O Si O Si O O O O O Si O O Si O Si Si O O Si O O O O Si Si O O O Si O Si O O O O O O O O Si O Si Si O O O O O Hf O O Hf Hf Hf O O Hf O O O O O Hf O O Hf Hf Hf Hf O O O O O Hf O Hf O O O Hf O O O O O O O Hf Hf Hf Hf Hf O Hf Hf O O O O O O Hf O O Hf O O O Hf O O Hf O O O Gd C O O O O C O O Gd O O O O C Gd O C Gd O O O", "tags": "1010111001001001011010101001001001000011101110100000010011100111011000101121211111112112222112121211112112212112222211111121211111112111122111111111111111111111111111", "positions_angstrom": [[3.672, 1.344, 9.948], [4.858, 1.587, 7.554], [5.0, 6.91, 9.45], [4.294, 5.002, 6.632], [0.381, 4.514, 11.478], [3.605, 2.067, 11.413], [0.195, 8.014, 14.501], [9.667, 4.363, 6.037], [8.791, 8.791, 8.18], [0.344, 3.738, 12.882], [9.619, 6.216, 7.7], [8.195, 3.984, 6.657], [4.225, 6.103, 10.599], [8.882, 0.385, 5.085], [7.023, 5.058, 6.301], [10.117, 3.798, 10.241], [2.601, 3.229, 5.821], [2.295, 1.817, 12.242], [7.896, 2.435, 10.605], [2.325, 1.642, 5.922], [9.267, 7.592, 15.234], [7.65, 1.052, 5.931], [4.015, 8.198, 14.591], [9.894, 7.629, 8.436], [5.872, 8.885, 12.788], [5.708, 5.776, 6.889], [1.197, 8.036, 6.161], [0.372, 0.804, 14.464], [0.794, 8.129, 7.758], [0.125, 5.529, 6.606], [5.819, 8.123, 10.172], [8.999, 10.402, 8.186], [2.305, 1.253, 7.525], [8.474, 10.159, 14.442], [0.942, 1.291, 5.179], [7.701, 0.554, 7.483], [5.988, 5.991, 8.477], [3.509, 1.893, 8.431], [7.244, 10.226, 11.026], [7.874, 7.618, 11.649], [3.372, 5.052, 11.488], [0.524, 9.231, 5.308], [6.686, 8.738, 11.406], [5.554, 8.354, 14.291], [1.213, 8.67, 15.59], [8.339, 3.732, 8.254], [9.755, 10.502, 13.556], [3.242, 3.494, 8.441], [4.696, 9.592, 6.997], [5.389, 7.23, 6.227], [7.774, 2.646, 5.878], [4.857, 0.524, 6.296], [4.173, 8.086, 6.905], [7.964, 5.226, 10.375], [3.883, 7.493, 8.399], [3.593, 0.827, 5.312], [8.528, 3.761, 9.852], [-0.046, 9.025, 13.247], [8.803, 6.512, 10.95], [1.544, 5.079, 7.266], [6.196, 0.616, 5.398], [9.34, 0.841, 12.233], [1.805, 5.045, 10.978], [9.856, 7.278, 9.994], [0.556, 6.672, 5.54], [9.297, 0.468, 9.649], [3.363, 5.332, 13.058], [10.387, 0.167, 5.665], [2.803, 8.039, 6.044], [2.924, 4.26, 7.036], [8.394, 0.885, 10.923], [10.269, 0.291, 7.276], [4.945, 3.017, 21.548], [8.4, 1.41, 21.925], [6.025, 4.786, 22.943], [7.638, 1.526, 18.424], [1.75, 6.532, 23.92], [4.969, 6.549, 21.54], [9.908, 3.057, 19.283], [1.401, 6.322, 20.237], [6.739, 6.559, 18.343], [3.392, 1.203, 17.95], [1.861, 5.884, 18.333], [8.498, 8.131, 21.939], [9.435, 1.283, 23.698], [7.32, 3.315, 20.309], [0.423, 1.237, 20.771], [6.023, 1.285, 22.95], [8.221, 3.033, 24.045], [3.08, 8.284, 23.882], [6.913, 6.538, 22.325], [8.028, 4.79, 18.169], [3.26, 4.788, 16.314], [1.75, 10.029, 23.924], [4.047, 8.292, 22.099], [6.914, 3.034, 22.326], [1.407, 2.9, 20.35], [8.219, 6.528, 24.04], [6.353, 9.033, 15.502], [4.425, 9.908, 18.42], [4.928, 1.026, 16.327], [9.94, 9.987, 19.396], [9.437, 4.784, 23.685], [1.792, 10.338, 18.201], [6.63, 3.188, 18.343], [3.076, 1.282, 23.871], [-0.002, 3.026, 22.982], [7.489, 5.081, 14.779], [6.913, 10.036, 22.328], [8.388, 4.825, 22.011], [2.504, 6.63, 22.034], [8.219, 10.03, 24.051], [-0.002, 6.531, 22.984], [-0.003, 10.029, 22.993], [6.023, 8.285, 22.952], [0.71, 4.779, 24.758], [4.042, 4.785, 22.059], [4.005, 1.272, 22.028], [0.909, 10.461, 16.355], [8.93, 4.732, 20.088], [3.538, 4.544, 18.214], [0.454, 4.671, 20.848], [9.435, 8.284, 23.694], [9.054, 8.275, 19.92], [3.078, 4.785, 23.87], [4.077, 2.638, 14.164], [5.146, 7.844, 18.782], [2.486, 9.97, 22.043], [8.082, 8.112, 18.054], [3.026, 4.765, 20.271], [8.221, 9.107, 16.126], [4.976, 10.034, 21.535], [0.71, 1.284, 24.767], [8.856, 1.088, 19.898], [5.445, 5.066, 18.514], [9.926, 6.372, 19.362], [0.299, 3.948, 15.574], [1.749, 3.031, 23.918], [0.709, 8.278, 24.765], [7.655, 9.947, 20.448], [1.419, 10.072, 20.171], [7.462, 6.512, 20.252], [6.523, 6.4, 16.298], [2.5, 2.977, 22.089], [1.768, 2.579, 14.248], [5.745, 1.769, 15.765], [9.566, 10.36, 16.848], [4.036, 3.605, 11.18], [1.997, 3.06, 18.392], [0.834, 6.58, 14.145], [4.32, 8.795, 19.013], [6.452, 2.693, 16.227], [5.965, 1.493, 14.373], [9.649, 5.115, 14.214], [4.643, 2.718, 18.383], [6.186, 6.746, 14.131], [2.297, 1.435, 16.251], [3.351, 8.574, 19.9], [4.928, 1.908, 13.634], [2.947, 6.375, 14.844], [4.932, 1.506, 12.4], [6.747, 6.052, 15.086], [0.304, 4.436, 17.596], [0.661, 8.205, 20.533], [9.838, 5.771, 11.98], [2.96, 1.251, 20.108]]}, "run_times": ["melt and quench of 2 cells with the learned potential PET-MAD, 64 runs (166 atoms): 3,452 to 7,091 s each on 4 vCPUs (AMD EPYC).", "r²SCAN relaxation in VASP, 126 runs (166 atoms): 1,033 to 8,499 s each on 16 vCPUs (AMD EPYC, Intel Xeon).", "HSE06 single point in VASP, 4 runs (166 atoms): 1,476 to 3,916 s each on 16 vCPUs (AMD EPYC)."]}